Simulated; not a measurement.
{"formula": "YBi7Ti6O24", "space_group": "P1", "property": "electric field gradients and quadrupole couplings", "method": {"name": "r²SCAN", "program": "dft", "known_error": "In our tests on 74 crystals, 83 quadrupole couplings of various elements lay typically 10% from the measured ones, and within 25% four times in five, though small ones can be far off."}, "notes": ["The gradients are for atoms at rest. Vzz is the tensor's principal value of largest size. A coupling is the size of eQVzz/h, for the isotope's tabulated quadrupole moment Q (Stone, IAEA, INDC(NDS)-0833, 2021, and for Bi arXiv:2503.19488). A site's number counts its element's sites in the structure's order. The gradients are calculated with harder PAW data than usual, which can change the gradients at elements other than Bi by about a tenth.", "Spin–orbit coupling is left out, which can move the gradients at and beside Bi. In our tests it moved some heavy elements' by next to nothing, and Bi's in Bi₂Se₃ by over half."], "caution": "Some of these results are doubtful; see the notes after them.", "structure": {"cell": {"a": 5.376, "b": 5.434, "c": 16.879, "alpha": 80.74, "beta": 89.97, "gamma": 89.63}, "sites": [["Y", "1a", 0.0004, -0.0004, 0.0001], ["Bi", "1a", 0.0031, 0.1528, 0.7384], ["Bi", "1a", 0.0151, 0.8895, 0.2868], ["Bi", "1a", 0.4695, 0.3913, 0.2865], ["Bi", "1a", 0.4803, 0.6511, 0.737], ["Bi", "1a", 0.4812, 0.496, 0.0061], ["Bi", "1a", 0.5097, 0.7985, 0.441], ["Bi", "1a", 0.9759, 0.297, 0.4407], ["Ti", "1a", 0.4987, 0.8991, 0.1249], ["Ti", "1a", 0.496, 0.167, 0.6124], ["Ti", "1a", 0.4981, 0.0245, 0.8804], ["Ti", "1a", 0.979, 0.5262, 0.881], ["Ti", "1a", 0.9836, 0.3949, 0.1244], ["Ti", "1a", 0.9854, 0.6673, 0.6123], ["O", "1a", 0.0588, 0.3339, 0.2295], ["O", "1a", 0.0566, 0.5403, 0.7667], ["O", "1a", 0.1868, 0.7741, 0.9059], ["O", "1a", 0.1949, 0.6782, 0.0869], ["O", "1a", 0.2138, 0.3686, 0.6328], ["O", "1a", 0.2334, 0.5689, 0.3679], ["O", "1a", 0.2486, 0.0692, 0.3676], ["O", "1a", 0.2649, 0.8692, 0.6322], ["O", "1a", 0.2684, 0.1682, 0.0901], ["O", "1a", 0.2681, 0.2589, 0.9034], ["O", "1a", 0.4205, 0.0412, 0.766], ["O", "1a", 0.4232, 0.8295, 0.2304], ["O", "1a", 0.5322, 0.2167, 0.5093], ["O", "1a", 0.5817, 0.9156, 0.9947], ["O", "1a", 0.6801, 0.5737, 0.1242], ["O", "1a", 0.6821, 0.7023, 0.8637], ["O", "1a", 0.7289, 0.3995, 0.6488], ["O", "1a", 0.7331, 0.5703, 0.3676], ["O", "1a", 0.7498, 0.8982, 0.6498], ["O", "1a", 0.7502, 0.0702, 0.3682], ["O", "1a", 0.7893, 0.0787, 0.1233], ["O", "1a", 0.7889, 0.201, 0.8668], ["O", "1a", 0.909, 0.415, 0.9946], ["O", "1a", 0.9475, 0.7187, 0.5093]], "relaxed_in": "r²SCAN", "starting_structure": "a guess, made by putting other elements into another crystal's structure, and relaxing or resizing it with learned potentials"}, "values": {"sites": {"Y": {"Vzz_1e21_V_per_m2": -3.91, "asymmetry": 0.6}, "Bi1": {"Vzz_1e21_V_per_m2": -27.9, "asymmetry": 0.42, "Vzz_axis": "at 35° to its shortest bond (to O)", "isotope": "209Bi", "quadrupole_coupling_size_MHz": 285, "highest_NQR_line_MHz": 46.8}, "Bi2": {"Vzz_1e21_V_per_m2": -37.1, "asymmetry": 0.4, "Vzz_axis": "towards a neighbouring O", "isotope": "209Bi", "quadrupole_coupling_size_MHz": 379, "highest_NQR_line_MHz": 62.3}, "Bi3": {"Vzz_1e21_V_per_m2": -37.4, "asymmetry": 0.33, "Vzz_axis": "towards a neighbouring O", "isotope": "209Bi", "quadrupole_coupling_size_MHz": 381, "highest_NQR_line_MHz": 63.0}, "Bi4": {"Vzz_1e21_V_per_m2": -25.6, "asymmetry": 0.2, "Vzz_axis": "at 37° to its shortest bond (to O)", "isotope": "209Bi", "quadrupole_coupling_size_MHz": 261, "highest_NQR_line_MHz": 43.4}, "Bi5": {"Vzz_1e21_V_per_m2": 12.8, "asymmetry": 0.75, "Vzz_axis": "at 66° to its shortest bond (to O)", "isotope": "209Bi", "quadrupole_coupling_size_MHz": 130, "highest_NQR_line_MHz": 20.7}, "Bi6": {"Vzz_1e21_V_per_m2": -40.1, "asymmetry": 0.46, "Vzz_axis": "at 30° to its shortest bond (to O)", "isotope": "209Bi", "quadrupole_coupling_size_MHz": 409, "highest_NQR_line_MHz": 67.0}, "Bi7": {"Vzz_1e21_V_per_m2": -38.9, "asymmetry": 0.41, "Vzz_axis": "at 32° to its shortest bond (to O)", "isotope": "209Bi", "quadrupole_coupling_size_MHz": 397, "highest_NQR_line_MHz": 65.3}, "Ti1": {"Vzz_1e21_V_per_m2": 2.97, "asymmetry": 0.4, "isotope": "49Ti", "quadrupole_coupling_size_MHz": 17.8, "highest_NQR_line_MHz": 3.74}, "Ti2": {"Vzz_1e21_V_per_m2": 1.59, "asymmetry": 0.88, "isotope": "49Ti", "quadrupole_coupling_size_MHz": 9.49, "highest_NQR_line_MHz": 1.86}, "Ti3": {"Vzz_1e21_V_per_m2": 2.81, "asymmetry": 0.54, "isotope": "49Ti", "quadrupole_coupling_size_MHz": 16.8, "highest_NQR_line_MHz": 3.48}, "Ti4": {"Vzz_1e21_V_per_m2": 1.84, "asymmetry": 0.92, "isotope": "49Ti", "quadrupole_coupling_size_MHz": 11.0, "highest_NQR_line_MHz": 2.15}, "Ti5": {"Vzz_1e21_V_per_m2": 2.21, "asymmetry": 0.83, "isotope": "49Ti", "quadrupole_coupling_size_MHz": 13.2, "highest_NQR_line_MHz": 2.62}, "Ti6": {"Vzz_1e21_V_per_m2": 1.65, "asymmetry": 0.61, "isotope": "49Ti", "quadrupole_coupling_size_MHz": 9.84, "highest_NQR_line_MHz": 2.03}, "O1": {"Vzz_1e21_V_per_m2": -2.59, "asymmetry": 0.81, "isotope": "17O", "quadrupole_coupling_size_MHz": 1.6, "highest_NQR_line_MHz": 0.438}, "O2": {"Vzz_1e21_V_per_m2": 3.68, "asymmetry": 0.38, "isotope": "17O", "quadrupole_coupling_size_MHz": 2.28, "highest_NQR_line_MHz": 0.666}, "O3": {"Vzz_1e21_V_per_m2": -0.97, "asymmetry": 0.72, "isotope": "17O", "quadrupole_coupling_size_MHz": 0.602, "highest_NQR_line_MHz": 0.167}, "O4": {"Vzz_1e21_V_per_m2": -2.88, "asymmetry": 0.25, "isotope": "17O", "quadrupole_coupling_size_MHz": 1.78, "highest_NQR_line_MHz": 0.528}, "O5": {"Vzz_1e21_V_per_m2": -3.39, "asymmetry": 0.27, "isotope": "17O", "quadrupole_coupling_size_MHz": 2.1, "highest_NQR_line_MHz": 0.621}, "O6": {"Vzz_1e21_V_per_m2": 2.2, "asymmetry": 0.95, "isotope": "17O", "quadrupole_coupling_size_MHz": 1.36, "highest_NQR_line_MHz": 0.363}, "O7": {"Vzz_1e21_V_per_m2": 2.27, "asymmetry": 0.94, "isotope": "17O", "quadrupole_coupling_size_MHz": 1.41, "highest_NQR_line_MHz": 0.376}, "O8": {"Vzz_1e21_V_per_m2": -3.33, "asymmetry": 0.25, "isotope": "17O", "quadrupole_coupling_size_MHz": 2.06, "highest_NQR_line_MHz": 0.612}, "O9": {"Vzz_1e21_V_per_m2": -2.16, "asymmetry": 0.67, "isotope": "17O", "quadrupole_coupling_size_MHz": 1.34, "highest_NQR_line_MHz": 0.373}, "O10": {"Vzz_1e21_V_per_m2": 0.93, "asymmetry": 0.64, "isotope": "17O", "quadrupole_coupling_size_MHz": 0.577, "highest_NQR_line_MHz": 0.162}, "O11": {"Vzz_1e21_V_per_m2": 3.17, "asymmetry": 0.5, "isotope": "17O", "quadrupole_coupling_size_MHz": 1.96, "highest_NQR_line_MHz": 0.563}, "O12": {"Vzz_1e21_V_per_m2": -2.71, "asymmetry": 0.75, "isotope": "17O", "quadrupole_coupling_size_MHz": 1.68, "highest_NQR_line_MHz": 0.462}, "O13": {"Vzz_1e21_V_per_m2": -2.08, "asymmetry": 0.2, "isotope": "17O", "quadrupole_coupling_size_MHz": 1.29, "highest_NQR_line_MHz": 0.384}, "O14": {"Vzz_1e21_V_per_m2": -2.47, "asymmetry": 0.39, "isotope": "17O", "quadrupole_coupling_size_MHz": 1.53, "highest_NQR_line_MHz": 0.447}, "O15": {"Vzz_1e21_V_per_m2": -2.72, "asymmetry": 0.09, "isotope": "17O", "quadrupole_coupling_size_MHz": 1.68, "highest_NQR_line_MHz": 0.503}, "O16": {"Vzz_1e21_V_per_m2": -1.72, "asymmetry": 0.4, "isotope": "17O", "quadrupole_coupling_size_MHz": 1.07, "highest_NQR_line_MHz": 0.31}, "O17": {"Vzz_1e21_V_per_m2": -2.06, "asymmetry": 0.28, "isotope": "17O", "quadrupole_coupling_size_MHz": 1.27, "highest_NQR_line_MHz": 0.376}, "O18": {"Vzz_1e21_V_per_m2": -4.31, "asymmetry": 0.44, "isotope": "17O", "quadrupole_coupling_size_MHz": 2.67, "highest_NQR_line_MHz": 0.773}, "O19": {"Vzz_1e21_V_per_m2": -2.32, "asymmetry": 0.19, "isotope": "17O", "quadrupole_coupling_size_MHz": 1.44, "highest_NQR_line_MHz": 0.428}, "O20": {"Vzz_1e21_V_per_m2": -4.33, "asymmetry": 0.51, "isotope": "17O", "quadrupole_coupling_size_MHz": 2.68, "highest_NQR_line_MHz": 0.768}, "O21": {"Vzz_1e21_V_per_m2": 1.9, "asymmetry": 0.26, "isotope": "17O", "quadrupole_coupling_size_MHz": 1.17, "highest_NQR_line_MHz": 0.348}, "O22": {"Vzz_1e21_V_per_m2": -1.53, "asymmetry": 0.49, "isotope": "17O", "quadrupole_coupling_size_MHz": 0.947, "highest_NQR_line_MHz": 0.272}, "O23": {"Vzz_1e21_V_per_m2": -2.63, "asymmetry": 0.35, "isotope": "17O", "quadrupole_coupling_size_MHz": 1.63, "highest_NQR_line_MHz": 0.477}, "O24": {"Vzz_1e21_V_per_m2": -2.08, "asymmetry": 0.15, "isotope": "17O", "quadrupole_coupling_size_MHz": 1.28, "highest_NQR_line_MHz": 0.384}}}, "ground_state": {"method": "r²SCAN", "program": "dft", "energy_above_hull_meV_per_atom": 1, "magnetic_order": "none"}, "notes_on_the_results": {"notes": ["By Löwdin's projections, Bi3's p orbital along the axis of Vzz holds 0.60 electrons, and the two across it 0.50 each on average; Bi6's p orbital along the axis of Vzz holds 0.63 electrons, and the two across it 0.51 each on average; Bi7's p orbital along the axis of Vzz holds 0.63 electrons, and the two across it 0.51 each on average. These counts move charge from anions to cations, so they compare only between sites with like neighbours, and to about 0.03 electron. In our tests an imbalance of under 0.2 electron followed the gradient poorly.", "Where the asymmetry is near 1, Vzz's sign and axis say little.", "The remaining notes are on the crystal's structure and ground state.", "Without spin–orbit coupling, a wide gap in r²SCAN of an oxide of Bi is typically within about 10% of the measured edge of absorption."]}, "run_times": {"this_property": ["r²SCAN single point with electric field gradients (38 atoms, 84 k-points, 800 eV cutoff): 2.1 min on 16 vCPUs (AMD EPYC).", "r²SCAN single point (38 atoms, 84 k-points): 64 s on 16 vCPUs (AMD EPYC).", "Together these used 50 vCPU-minutes."]}}